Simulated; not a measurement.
{"material": "PdSb on GaN(0001)", "family": "contacts to nitride semiconductors", "design": {"semiconductor": "GaN", "face": "(0001)", "contact": "PdSb"}, "name": "PdSb on GaN(0001)", "semiconductor": "GaN", "semiconductor_face": "(0001)", "contact": "PdSb", "contact_structure": "relaxed from COD 1538673", "contact_space_group": "P6_3/mmc", "spin": "none, so any magnetic order is left out", "terminating_element": null, "segregated_element": null, "method": "Periodic cells of alternating semiconductor and contact, each with two interfaces and its own orientation of the contact, which takes the strain. The learned potential PET-MAD chose each cell's endings and arrangement. Our DFT code then relaxed all but the semiconductor's middle in r²SCAN (PAW, 480 eV). A barrier joins r²SCAN's Fermi level to the bulk's HSE06 band edges through the electrostatic potential in that middle, with spin–orbit coupling in the valence edge. It is the named face's, and the interface energy is the mean of that face's and the opposite one's. The interface energy is against the bulk semiconductor and the strained contact, whose strain energy is the learned potential's, at the chemical potentials given, which are in the middle of any range that is left free, and against the pure element for any added atoms. That with no reservoir has each cell at the potentials that favour it least, of those that the two crystals allow. A relaxation has settled once its forces are under 0.12 eV/Å and the next step promises under 0.03 eV, or once they are under 0.35 eV/Å and two steps have gained under 0.03 eV.", "check_against_measurements": {"summary": "This method failed its comparison with measurements on such contacts. Against published electron barriers of 13 contacts on GaN and AlN, it was 1.16 eV off (root mean square), though studies of n-type and p-type layers differ by more than that among themselves. Within one study, the difference between two contacts was 1.00 eV off, which is worse than the 0.42 eV of predicting none. AlGaN₂, BN, most compounds and interface energies are unchecked. That comparison came before the search was made to favour stoichiometric faces, and a rerun of most of its cases was still worse than predicting none. The calculated gaps of GaN and AlN are 3.15 and 5.61 eV, against a measured 3.43 (Liu et al., MRS Proceedings) and 6.02 (Physical Review B 82, 075208, 2010). So these values are this method's, and aren't known to be a real contact's.", "properties": {}}, "notes": ["on this polar face the barrier is rough, as the potential's slope in the semiconductor's middle is followed in a straight line to the face", "every interface is clean and at 0 K; the search lets the outer 3 to 4 Å of each crystal mix, which for a reactive metal can take up most or all of the contact, as that may be only 11 Å thick", "the search is short and can miss the lowest arrangement, and the barriers have no image lowering or band bending", "the k-mesh is shifted to leave out the zone's centre, so states at a band's very edge aren't sampled; a negative barrier means that the Fermi level lies in the band, and its size is rough", "VASP supplied the band edges' small steps from the k-mesh to the true extrema, and the spin–orbit shift", "in choosing the cells, any more or less N than a stoichiometric face has was priced at whichever end of the semiconductor's range of chemical potentials favours it least", "the search could add or remove outer atoms, so the element that meets the contact needn't be the one that usually ends this face"], "electron_barrier_eV": 0.9, "hole_barrier_eV": 2.25, "hse06_band_gap_eV": 3.15, "interface_energy_J_per_m2": 1.63, "interface_energy_with_no_reservoir_J_per_m2": 1.8, "values_are": "means over the cells", "cells_without_a_result": 0, "barrier_standard_error_eV": 0.19, "barrier_standard_error_is": "from the 0.27 eV by which such a contact's cells usually scatter", "chemical_potentials_against_the_elements_eV": {"Ga": -0.65, "N": -0.65, "Pd": -0.44, "Sb": -0.44}, "cells": [{"contact_face": "(0001)", "contact_strains_percent": [2.6, 2.6], "area_angstrom2": 61.6, "formula": "Ga63N63Pd20Sb20", "electron_barrier_eV": 0.92, "hole_barrier_eV": 2.23, "interface_energy_J_per_m2": 1.57, "rough_electron_barrier_at_the_opposite_face_eV": 1.36, "k_mesh": [4, 4, 1], "largest_force_eV_per_angstrom": 0.096, "relaxation_settled": true, "thickest_mixed_layer_angstrom": 0.0, "contact_atoms": 40, "contact_atoms_over_3.6_angstrom_from_the_semiconductors": 25, "structure_from_the_learned_potential": {"lattice_angstrom": [[-1.594, 8.284, 0.0], [-6.377, -5.523, 0.0], [-1.704, 1.26, 37.533]], "species": ["Sb", "Sb", "Sb", "Sb", "Pd", "Pd", "Pd", "Pd", "Sb", "Sb", "Sb", "Sb", "N", "N", "N", "N", "N", "N", "N", "Ga", "Ga", "Ga", "Ga", "Ga", "Ga", "Ga", "N", "N", "N", "N", "N", "N", "N", "Ga", "Ga", "Ga", "Ga", "Ga", "Ga", "Ga", "N", "N", "N", "N", "N", "N", "N", "Ga", "Ga", "Ga", "Ga", "Ga", "Ga", "Ga", "N", "N", "N", "N", "N", "N", "N", "Ga", "Ga", "Ga", "Ga", "Ga", "Ga", "Ga", "N", "N", "N", "N", "N", "N", "N", "Ga", "Ga", "Ga", "Ga", "Ga", "Ga", "Ga", "N", "N", "N", "N", "N", "N", "N", "Ga", "Ga", "Ga", "Ga", "Ga", "Ga", "Ga", "N", "N", "N", "N", "N", "N", "N", "Ga", "Ga", "Ga", "Ga", "Ga", "Ga", "Ga", "N", "N", "N", "N", "N", "N", "N", "Ga", "Ga", "Ga", "Ga", "Ga", "Ga", "Ga", "N", "N", "N", "N", "N", "N", "N", "Ga", "Ga", "Ga", "Ga", "Ga", "Ga", "Ga", "Pd", "Sb", "Sb", "Sb", "Sb", "Pd", "Pd", "Pd", "Pd", "Pd", "Pd", "Pd", "Sb", "Sb", "Sb", "Sb", "Pd", "Pd", "Pd", "Pd", "Sb", "Sb", "Sb", "Sb", "Pd", "Pd", "Pd", "Pd"], "cartesian_positions_angstrom": [[-2.418, -1.711, -15.727], [-6.252, -0.226, -15.497], [-5.645, -4.594, -15.456], [-2.853, 2.608, -15.399], [-4.733, 4.542, -14.087], [-1.854, 2.798, -12.844], [-6.269, -5.19, -12.842], [-6.38, -0.145, -12.847], [-2.766, 0.251, -12.82], [-5.27, -2.669, -12.799], [-2.677, 5.556, -12.776], [-5.131, 2.3, -12.759], [-3.134, 0.015, -10.702], [-4.807, -2.747, -10.713], [-4.816, 2.714, -10.694], [-3.154, 5.523, -10.695], [-6.364, -5.505, -10.664], [-1.605, 2.772, -10.65], [-6.371, -0.005, -10.654], [-4.788, 4.595, -10.133], [-4.772, -0.886, -10.08], [-3.169, 1.864, -10.035], [-1.547, -0.907, -10.039], [-6.417, -3.695, -10.031], [-1.548, 4.574, -10.016], [-6.43, 1.813, -10.012], [-4.78, 4.6, -8.166], [-4.766, -0.92, -8.123], [-1.592, -0.922, -8.097], [-3.194, 1.842, -8.092], [-6.375, -3.676, -8.083], [-1.592, 4.605, -8.074], [-6.379, 1.839, -8.073], [-4.772, -2.76, -7.476], [-3.193, 5.519, -7.466], [-4.786, 2.77, -7.464], [-6.365, -0.005, -7.451], [-3.186, 0.0, -7.456], [-1.595, 2.763, -7.444], [-6.376, -5.518, -7.444], [-4.776, -2.761, -5.522], [-6.372, -0.002, -5.504], [-3.188, 0.001, -5.51], [-4.781, 2.767, -5.515], [-0.001, -0.001, -5.5], [-1.594, 2.76, -5.5], [-3.192, 5.522, -5.516], [-6.372, -3.68, -4.867], [-1.594, 4.604, -4.868], [-4.779, -0.923, -4.866], [-6.373, 1.842, -4.867], [-1.595, -0.921, -4.866], [-3.189, 1.842, -4.866], [-4.782, 4.604, -4.865], [-6.377, -3.682, -2.917], [-1.594, 4.602, -2.917], [-4.783, -0.92, -2.917], [-6.377, 1.841, -2.917], [-1.594, -0.92, -2.917], [-3.188, 1.841, -2.917], [-4.783, 4.602, -2.917], [-4.783, -2.761, -2.277], [-6.377, 0.0, -2.277], [-3.188, 0.0, -2.277], [-4.783, 2.761, -2.277], [0.0, 0.0, -2.277], [-1.594, 2.761, -2.277], [-3.188, 5.522, -2.277], [-4.783, -2.761, -0.32], [-6.377, 0.0, -0.32], [-3.188, 0.0, -0.32], [-4.783, 2.761, -0.32], [0.0, 0.0, -0.32], [-1.594, 2.761, -0.32], [-3.188, 5.522, -0.32], [-6.377, -3.682, 0.32], [-1.594, 4.602, 0.32], [-4.783, -0.92, 0.32], [-6.377, 1.841, 0.32], [-1.594, -0.92, 0.32], [-3.188, 1.841, 0.32], [-4.783, 4.602, 0.32], [-6.377, -3.682, 2.277], [-1.594, 4.602, 2.277], [-4.783, -0.92, 2.277], [-6.377, 1.841, 2.277], [-1.594, -0.92, 2.277], [-3.188, 1.841, 2.277], [-4.783, 4.602, 2.277], [-4.783, -2.761, 2.917], [-6.377, 0.0, 2.917], [-3.188, 0.0, 2.917], [-4.783, 2.761, 2.917], [0.0, 0.0, 2.917], [-1.594, 2.761, 2.917], [-3.188, 5.522, 2.917], [-4.784, -2.762, 4.88], [-6.38, 0.003, 4.879], [-3.186, 0.002, 4.88], [-4.784, 2.756, 4.88], [-0.003, -0.004, 4.879], [-1.599, 2.762, 4.88], [-3.186, 5.522, 4.879], [-6.384, -3.685, 5.491], [-1.592, 4.602, 5.504], [-4.783, -0.914, 5.491], [-6.38, 1.844, 5.505], [-1.597, -0.924, 5.505], [-3.19, 1.84, 5.51], [-4.778, 4.598, 5.491], [-4.784, -0.911, 7.456], [-4.777, 4.594, 7.456], [-6.389, -3.687, 7.456], [-6.388, 1.852, 7.478], [-1.602, -0.934, 7.478], [-1.582, 4.602, 7.478], [-3.191, 1.84, 7.487], [-4.785, -2.761, 8.02], [-0.019, 0.004, 8.088], [-6.367, 0.012, 8.087], [-3.186, 5.505, 8.086], [-1.59, 2.763, 8.092], [-3.191, -0.006, 8.092], [-4.791, 2.764, 8.092], [-4.789, -2.762, 9.963], [-6.344, 0.034, 10.065], [-0.053, 0.013, 10.068], [-3.182, 5.471, 10.064], [-1.591, 2.768, 10.078], [-3.189, -0.012, 10.078], [-4.8, 2.762, 10.079], [-6.378, -3.662, 10.707], [-4.772, -0.934, 10.704], [-4.808, 4.594, 10.701], [-3.193, 1.84, 10.681], [-1.558, 4.613, 10.704], [-1.609, -0.964, 10.705], [-6.414, 1.869, 10.709], [-4.783, -2.763, 12.534], [-6.864, -0.975, 13.249], [-6.888, 2.828, 13.265], [-3.794, 6.428, 13.253], [-3.188, 1.844, 13.366], [-4.364, -0.402, 13.811], [-4.557, 3.977, 13.827], [-0.658, 1.96, 13.825], [-2.171, 4.09, 15.22], [-1.764, -0.158, 15.212], [-5.621, 1.61, 15.241], [-4.782, -2.744, 15.374], [-4.069, -0.426, 16.603], [-0.767, 2.256, 16.604], [-4.751, 3.761, 16.608], [-1.598, 6.456, 16.488], [-4.803, -2.72, 18.069], [-1.622, 0.016, 17.962], [-5.602, 1.413, 18.023], [-2.39, 4.166, 17.976], [-3.977, 5.969, 19.396], [-7.235, 3.196, 19.368], [-3.177, 1.918, 19.412], [-6.317, -0.832, 19.443], [-4.82, -2.882, 20.755], [-1.661, -0.049, 20.75], [-5.563, 1.612, 20.879], [-2.268, 4.235, 20.794]]}, "structure_relaxed_in_r2scan": {"lattice_angstrom": [[-1.594, 8.284, 0.0], [-6.377, -5.523, 0.0], [-1.725, 1.286, 37.487]], "species": ["Sb", "Sb", "Sb", "Sb", "Pd", "Pd", "Pd", "Pd", "Sb", "Sb", "Sb", "Sb", "N", "N", "N", "N", "N", "N", "N", "Ga", "Ga", "Ga", "Ga", "Ga", "Ga", "Ga", "N", "N", "N", "N", "N", "N", "N", "Ga", "Ga", "Ga", "Ga", "Ga", "Ga", "Ga", "N", "N", "N", "N", "N", "N", "N", "Ga", "Ga", "Ga", "Ga", "Ga", "Ga", "Ga", "N", "N", "N", "N", "N", "N", "N", "Ga", "Ga", "Ga", "Ga", "Ga", "Ga", "Ga", "N", "N", "N", "N", "N", "N", "N", "Ga", "Ga", "Ga", "Ga", "Ga", "Ga", "Ga", "N", "N", "N", "N", "N", "N", "N", "Ga", "Ga", "Ga", "Ga", "Ga", "Ga", "Ga", "N", "N", "N", "N", "N", "N", "N", "Ga", "Ga", "Ga", "Ga", "Ga", "Ga", "Ga", "N", "N", "N", "N", "N", "N", "N", "Ga", "Ga", "Ga", "Ga", "Ga", "Ga", "Ga", "N", "N", "N", "N", "N", "N", "N", "Ga", "Ga", "Ga", "Ga", "Ga", "Ga", "Ga", "Pd", "Sb", "Sb", "Sb", "Sb", "Pd", "Pd", "Pd", "Pd", "Pd", "Pd", "Pd", "Sb", "Sb", "Sb", "Sb", "Pd", "Pd", "Pd", "Pd", "Sb", "Sb", "Sb", "Sb", "Pd", "Pd", "Pd", "Pd"], "cartesian_positions_angstrom": [[-2.326, -1.811, -15.774], [-6.19, -0.305, -15.485], [-5.649, -4.648, -15.422], [-2.906, 2.504, -15.458], [-4.498, 4.517, -14.042], [-2.21, 2.742, -12.892], [-6.295, -5.227, -12.82], [-6.229, -0.174, -12.837], [-2.906, 0.143, -12.814], [-5.117, -2.738, -12.828], [-2.553, 5.689, -12.776], [-5.164, 2.399, -12.73], [-3.152, 0.015, -10.685], [-4.791, -2.749, -10.71], [-4.837, 2.732, -10.666], [-3.131, 5.547, -10.709], [-6.376, -5.502, -10.636], [-1.636, 2.778, -10.686], [-6.361, -0.0, -10.634], [-4.767, 4.612, -10.137], [-4.778, -0.895, -10.071], [-3.175, 1.869, -10.041], [-1.556, -0.896, -10.028], [-6.434, -3.676, -10.077], [-1.545, 4.568, -10.037], [-6.441, 1.818, -10.0], [-4.775, 4.606, -8.155], [-4.771, -0.92, -8.104], [-1.598, -0.918, -8.079], [-3.199, 1.842, -8.084], [-6.381, -3.67, -8.095], [-1.594, 4.605, -8.074], [-6.384, 1.842, -8.053], [-4.777, -2.763, -7.485], [-3.191, 5.521, -7.467], [-4.787, 2.773, -7.467], [-6.371, -0.005, -7.454], [-3.193, 0.002, -7.453], [-1.596, 2.764, -7.457], [-6.381, -5.508, -7.452], [-4.778, -2.762, -5.518], [-6.374, -0.002, -5.498], [-3.19, 0.002, -5.499], [-4.783, 2.769, -5.508], [-0.003, 0.003, -5.497], [-1.595, 2.761, -5.5], [-3.192, 5.523, -5.508], [-6.375, -3.678, -4.874], [-1.596, 4.603, -4.873], [-4.782, -0.924, -4.872], [-6.376, 1.842, -4.875], [-1.596, -0.92, -4.872], [-3.191, 1.844, -4.872], [-4.784, 4.605, -4.871], [-6.377, -3.682, -2.917], [-1.594, 4.602, -2.917], [-4.783, -0.92, -2.917], [-6.377, 1.841, -2.917], [-1.594, -0.92, -2.917], [-3.188, 1.841, -2.917], [-4.783, 4.602, -2.917], [-4.783, -2.761, -2.277], [-6.377, 0.0, -2.277], [-3.188, 0.0, -2.277], [-4.783, 2.761, -2.277], [0.0, 0.0, -2.277], [-1.594, 2.761, -2.277], [-3.188, 5.522, -2.277], [-4.783, -2.761, -0.32], [-6.377, 0.0, -0.32], [-3.188, 0.0, -0.32], [-4.783, 2.761, -0.32], [0.0, 0.0, -0.32], [-1.594, 2.761, -0.32], [-3.188, 5.522, -0.32], [-6.377, -3.682, 0.32], [-1.594, 4.602, 0.32], [-4.783, -0.92, 0.32], [-6.377, 1.841, 0.32], [-1.594, -0.92, 0.32], [-3.188, 1.841, 0.32], [-4.783, 4.602, 0.32], [-6.377, -3.682, 2.277], [-1.594, 4.602, 2.277], [-4.783, -0.92, 2.277], [-6.377, 1.841, 2.277], [-1.594, -0.92, 2.277], [-3.188, 1.841, 2.277], [-4.783, 4.602, 2.277], [-4.783, -2.761, 2.917], [-6.377, 0.0, 2.917], [-3.188, 0.0, 2.917], [-4.783, 2.761, 2.917], [0.0, 0.0, 2.917], [-1.594, 2.761, 2.917], [-3.188, 5.522, 2.917], [-4.784, -2.761, 4.873], [-6.38, 0.005, 4.871], [-3.185, 0.003, 4.871], [-4.784, 2.756, 4.872], [-0.004, -0.003, 4.871], [-1.599, 2.764, 4.872], [-3.185, 5.522, 4.872], [-6.385, -3.685, 5.5], [-1.59, 4.603, 5.516], [-4.783, -0.911, 5.499], [-6.382, 1.844, 5.516], [-1.596, -0.923, 5.516], [-3.19, 1.842, 5.518], [-4.778, 4.598, 5.499], [-4.784, -0.904, 7.446], [-4.775, 4.596, 7.447], [-6.391, -3.688, 7.448], [-6.388, 1.853, 7.474], [-1.601, -0.93, 7.473], [-1.581, 4.604, 7.474], [-3.191, 1.842, 7.477], [-4.785, -2.758, 8.034], [-0.018, 0.006, 8.116], [-6.365, 0.013, 8.115], [-3.186, 5.507, 8.106], [-1.591, 2.762, 8.113], [-3.193, -0.004, 8.113], [-4.789, 2.766, 8.112], [-4.787, -2.752, 9.95], [-6.346, 0.038, 10.077], [-0.047, 0.012, 10.081], [-3.175, 5.479, 10.064], [-1.591, 2.763, 10.075], [-3.19, -0.005, 10.071], [-4.793, 2.766, 10.073], [-6.366, -3.656, 10.74], [-4.766, -0.933, 10.757], [-4.808, 4.603, 10.727], [-3.194, 1.841, 10.715], [-1.555, 4.608, 10.723], [-1.616, -0.96, 10.734], [-6.404, 1.877, 10.741], [-4.761, -2.795, 12.587], [-6.922, -1.034, 13.253], [-6.796, 2.821, 13.286], [-3.797, 6.49, 13.253], [-3.179, 1.845, 13.394], [-4.414, -0.413, 13.735], [-4.503, 4.017, 13.85], [-0.632, 1.898, 13.786], [-2.178, 4.003, 15.276], [-1.857, -0.047, 15.228], [-5.468, 1.594, 15.243], [-4.808, -2.737, 15.404], [-4.112, -0.41, 16.62], [-0.773, 2.187, 16.616], [-4.734, 3.772, 16.616], [-1.572, 6.462, 16.364], [-4.809, -2.7, 18.062], [-1.648, -0.037, 17.96], [-5.643, 1.46, 17.998], [-2.352, 4.202, 17.986], [-3.986, 5.962, 19.415], [-7.251, 3.2, 19.362], [-3.15, 1.911, 19.349], [-6.366, -0.785, 19.397], [-4.898, -2.899, 20.735], [-1.601, -0.072, 20.748], [-5.54, 1.544, 20.846], [-2.294, 4.232, 20.812]]}}, {"contact_face": "(10-10)", "contact_strains_percent": [3.5, -2.1], "area_angstrom2": 70.4, "formula": "Ga72N72Pd32Sb25", "electron_barrier_eV": 0.88, "hole_barrier_eV": 2.27, "interface_energy_J_per_m2": 1.68, "rough_electron_barrier_at_the_opposite_face_eV": 2.08, "k_mesh": [6, 2, 1], "largest_force_eV_per_angstrom": 0.075, "relaxation_settled": true, "thickest_mixed_layer_angstrom": 0.0, "contact_atoms": 57, "contact_atoms_over_3.6_angstrom_from_the_semiconductors": 38, "structure_from_the_learned_potential": {"lattice_angstrom": [[0.0, 5.523, 0.0], [-12.754, 0.0, 0.0], [-1.921, -2.682, 39.656]], "species": ["Sb", "Sb", "Sb", "Sb", "Sb", "Pd", "Pd", "Pd", "Pd", "Pd", "Pd", "Pd", "Sb", "Sb", "N", "N", "N", "N", "N", "N", "N", "N", "Ga", "Ga", "Ga", "Ga", "Ga", "Ga", "Ga", "Ga", "N", "N", "N", "N", "N", "N", "N", "N", "Ga", "Ga", "Ga", "Ga", "Ga", "Ga", "Ga", "Ga", "N", "N", "N", "N", "N", "N", "N", "N", "Ga", "Ga", "Ga", "Ga", "Ga", "Ga", "Ga", "Ga", "N", "N", "N", "N", "N", "N", "N", "N", "Ga", "Ga", "Ga", "Ga", "Ga", "Ga", "Ga", "Ga", "N", "N", "N", "N", "N", "N", "N", "N", "Ga", "Ga", "Ga", "Ga", "Ga", "Ga", "Ga", "Ga", "N", "N", "N", "N", "N", "N", "N", "N", "Ga", "Ga", "Ga", "Ga", "Ga", "Ga", "Ga", "Ga", "N", "N", "N", "N", "N", "N", "N", "N", "Ga", "Ga", "Ga", "Ga", "Ga", "Ga", "Ga", "Ga", "N", "N", "N", "N", "N", "N", "N", "N", "Ga", "Ga", "Ga", "Ga", "Ga", "Ga", "Ga", "Ga", "N", "N", "N", "N", "N", "N", "N", "N", "Ga", "Ga", "Ga", "Ga", "Ga", "Ga", "Ga", "Ga", "Pd", "Pd", "Pd", "Pd", "Pd", "Pd", "Pd", "Sb", "Sb", "Sb", "Sb", "Sb", "Sb", "Pd", "Pd", "Pd", "Pd", "Pd", "Pd", "Sb", "Sb", "Sb", "Sb", "Sb", "Sb", "Pd", "Pd", "Pd", "Pd", "Pd", "Pd", "Sb", "Sb", "Sb", "Sb", "Sb", "Sb", "Pd", "Pd", "Pd", "Pd", "Pd", "Pd"], "cartesian_positions_angstrom": [[-5.082, 4.361, -15.246], [-0.704, 4.54, -15.191], [-9.072, 4.564, -15.146], [-2.668, 1.778, -14.175], [-7.022, 1.735, -14.093], [-11.254, 4.549, -13.731], [-4.788, 2.786, -12.912], [-9.029, 0.511, -12.8], [-5.975, 5.266, -12.812], [-0.591, 0.539, -12.792], [-8.555, 3.341, -12.781], [-1.131, 3.332, -12.786], [-11.136, 2.177, -12.724], [-3.25, 5.0, -12.544], [-11.158, 2.706, -10.674], [-7.999, 2.784, -10.697], [-6.354, 5.507, -10.688], [-4.773, 2.754, -10.69], [-9.547, 0.031, -10.687], [-0.024, 0.026, -10.675], [-1.564, 2.785, -10.647], [-3.192, 5.479, -10.548], [-11.152, 4.628, -10.18], [-6.392, 1.839, -10.164], [-7.962, 4.612, -10.1], [-3.177, 1.878, -10.089], [-9.519, 1.839, -10.014], [-0.026, 1.83, -10.005], [-4.847, 4.558, -9.974], [-1.531, 4.584, -9.969], [-11.157, 4.599, -8.159], [-6.381, 1.843, -8.139], [-3.183, 1.839, -8.107], [-7.969, 4.608, -8.108], [-9.563, 1.846, -8.07], [-12.749, 1.843, -8.059], [-4.789, 4.595, -8.044], [-1.584, 4.603, -8.035], [-9.567, 5.514, -7.486], [-7.956, 2.771, -7.478], [-6.393, 0.017, -7.469], [-4.793, 2.74, -7.468], [-11.152, 2.779, -7.468], [-12.726, 5.518, -7.454], [-3.19, 0.006, -7.453], [-1.598, 2.752, -7.441], [-9.568, -0.002, -5.517], [-11.157, 2.767, -5.508], [-6.38, 0.003, -5.507], [-7.965, 2.763, -5.512], [-3.188, 0.001, -5.499], [-4.784, 2.756, -5.507], [0.009, -0.001, -5.499], [-1.597, 2.757, -5.491], [-11.153, 4.603, -4.867], [0.006, 1.842, -4.871], [-7.973, 4.603, -4.877], [-9.56, 1.841, -4.882], [-4.786, 4.601, -4.877], [-6.378, 1.841, -4.871], [-1.591, 4.603, -4.871], [-3.192, 1.84, -4.865], [-11.16, 4.602, -2.917], [0.0, 1.841, -2.917], [-7.971, 4.602, -2.917], [-9.565, 1.841, -2.917], [-4.783, 4.602, -2.917], [-6.377, 1.841, -2.917], [-1.594, 4.602, -2.917], [-3.188, 1.841, -2.917], [-9.565, 0.0, -2.277], [-11.16, 2.761, -2.277], [-6.377, 0.0, -2.277], [-7.971, 2.761, -2.277], [-3.188, 0.0, -2.277], [-4.783, 2.761, -2.277], [0.0, 0.0, -2.277], [-1.594, 2.761, -2.277], [-9.565, 0.0, -0.32], [-11.16, 2.761, -0.32], [-6.377, 0.0, -0.32], [-7.971, 2.761, -0.32], [-3.188, 0.0, -0.32], [-4.783, 2.761, -0.32], [0.0, 0.0, -0.32], [-1.594, 2.761, -0.32], [-11.16, 4.602, 0.32], [0.0, 1.841, 0.32], [-7.971, 4.602, 0.32], [-9.565, 1.841, 0.32], [-4.783, 4.602, 0.32], [-6.377, 1.841, 0.32], [-1.594, 4.602, 0.32], [-3.188, 1.841, 0.32], [-11.16, 4.602, 2.277], [0.0, 1.841, 2.277], [-7.971, 4.602, 2.277], [-9.565, 1.841, 2.277], [-4.783, 4.602, 2.277], [-6.377, 1.841, 2.277], [-1.594, 4.602, 2.277], [-3.188, 1.841, 2.277], [-9.565, 0.0, 2.917], [-11.16, 2.761, 2.917], [-6.377, 0.0, 2.917], [-7.971, 2.761, 2.917], [-3.188, 0.0, 2.917], [-4.783, 2.761, 2.917], [0.0, 0.0, 2.917], [-1.594, 2.761, 2.917], [-9.566, -0.001, 4.874], [-11.16, 2.76, 4.876], [-6.374, -0.001, 4.876], [-7.97, 2.76, 4.879], [-3.192, -0.001, 4.876], [-4.784, 2.761, 4.875], [-0.0, -0.001, 4.875], [-1.597, 2.76, 4.88], [-11.16, 4.602, 5.498], [0.0, 1.839, 5.501], [-7.969, 4.605, 5.499], [-9.566, 1.84, 5.502], [-4.783, 4.598, 5.51], [-6.372, 1.839, 5.507], [-1.597, 4.605, 5.499], [-3.194, 1.839, 5.507], [-7.974, 4.609, 7.459], [-1.595, 4.609, 7.46], [-11.161, 4.599, 7.462], [-4.784, 4.592, 7.476], [-3.196, 1.837, 7.473], [-6.373, 1.837, 7.473], [-9.571, 1.838, 7.469], [-12.751, 1.838, 7.469], [-1.6, 2.769, 8.06], [-7.969, 2.769, 8.06], [-11.161, 2.769, 8.084], [-12.752, 5.514, 8.089], [-9.57, 5.515, 8.089], [-6.376, 5.516, 8.098], [-3.193, 5.516, 8.099], [-4.784, 2.759, 8.118], [-7.984, 2.776, 10.02], [-1.588, 2.776, 10.021], [-6.376, 5.505, 10.063], [-3.197, 5.506, 10.065], [-12.743, 5.518, 10.061], [-9.582, 5.519, 10.06], [-4.786, 2.739, 10.102], [-11.163, 2.77, 10.079], [-0.01, 1.843, 10.614], [-9.561, 1.844, 10.618], [-6.411, 1.831, 10.687], [-3.161, 1.831, 10.689], [-1.589, 4.6, 10.764], [-7.982, 4.6, 10.764], [-4.787, 4.588, 10.807], [-11.161, 4.6, 10.815], [-7.117, 0.44, 12.868], [-2.449, 3.162, 12.901], [-2.426, 0.443, 12.87], [-7.093, 3.161, 12.898], [-9.665, 4.504, 12.98], [-12.641, 4.509, 12.983], [-4.771, 4.594, 13.329], [-9.335, 1.773, 13.472], [-0.21, 1.776, 13.484], [-4.769, 1.827, 13.669], [-2.606, 4.582, 15.164], [-6.916, 4.584, 15.162], [-11.149, 4.565, 15.156], [-9.038, 3.165, 16.082], [-0.494, 3.17, 16.108], [-4.76, 3.19, 16.18], [-9.062, 0.448, 16.116], [-0.481, 0.454, 16.129], [-4.752, 0.45, 16.168], [-6.907, 1.801, 17.251], [-11.143, 1.834, 17.287], [-2.618, 1.817, 17.303], [-9.027, 4.569, 18.496], [-0.517, 4.578, 18.52], [-4.741, 4.589, 18.559], [-11.149, 3.202, 19.694], [-2.605, 3.209, 19.706], [-6.903, 3.19, 19.62], [-11.171, 0.432, 19.669], [-2.614, 0.447, 19.72], [-6.886, 0.428, 19.658], [-9.022, 1.787, 20.76], [-0.498, 1.824, 20.865], [-4.768, 1.856, 20.797], [-11.19, 4.601, 22.098], [-2.592, 4.568, 22.123], [-6.878, 4.534, 22.022], [-0.47, 3.207, 23.233], [-4.828, 3.156, 23.249], [-9.0, 3.172, 23.1], [-0.517, 0.475, 23.202], [-4.756, 0.418, 23.103], [-9.014, 0.39, 23.129]]}, "structure_relaxed_in_r2scan": {"lattice_angstrom": [[0.0, 5.523, 0.0], [-12.754, 0.0, 0.0], [-1.921, -2.648, 39.538]], "species": ["Sb", "Sb", "Sb", "Sb", "Sb", "Pd", "Pd", "Pd", "Pd", "Pd", "Pd", "Pd", "Sb", "Sb", "N", "N", "N", "N", "N", "N", "N", "N", "Ga", "Ga", "Ga", "Ga", "Ga", "Ga", "Ga", "Ga", "N", "N", "N", "N", "N", "N", "N", "N", "Ga", "Ga", "Ga", "Ga", "Ga", "Ga", "Ga", "Ga", "N", "N", "N", "N", "N", "N", "N", "N", "Ga", "Ga", "Ga", "Ga", "Ga", "Ga", "Ga", "Ga", "N", "N", "N", "N", "N", "N", "N", "N", "Ga", "Ga", "Ga", "Ga", "Ga", "Ga", "Ga", "Ga", "N", "N", "N", "N", "N", "N", "N", "N", "Ga", "Ga", "Ga", "Ga", "Ga", "Ga", "Ga", "Ga", "N", "N", "N", "N", "N", "N", "N", "N", "Ga", "Ga", "Ga", "Ga", "Ga", "Ga", "Ga", "Ga", "N", "N", "N", "N", "N", "N", "N", "N", "Ga", "Ga", "Ga", "Ga", "Ga", "Ga", "Ga", "Ga", "N", "N", "N", "N", "N", "N", "N", "N", "Ga", "Ga", "Ga", "Ga", "Ga", "Ga", "Ga", "Ga", "N", "N", "N", "N", "N", "N", "N", "N", "Ga", "Ga", "Ga", "Ga", "Ga", "Ga", "Ga", "Ga", "Pd", "Pd", "Pd", "Pd", "Pd", "Pd", "Pd", "Sb", "Sb", "Sb", "Sb", "Sb", "Sb", "Pd", "Pd", "Pd", "Pd", "Pd", "Pd", "Sb", "Sb", "Sb", "Sb", "Sb", "Sb", "Pd", "Pd", "Pd", "Pd", "Pd", "Pd", "Sb", "Sb", "Sb", "Sb", "Sb", "Sb", "Pd", "Pd", "Pd", "Pd", "Pd", "Pd"], "cartesian_positions_angstrom": [[-5.031, 4.31, -15.201], [-0.709, 4.543, -15.172], [-9.04, 4.65, -15.139], [-2.622, 1.732, -14.226], [-6.974, 1.703, -14.033], [-11.226, 4.461, -13.782], [-4.694, 2.841, -12.92], [-9.068, 0.461, -12.786], [-6.035, 5.211, -12.796], [-0.501, 0.457, -12.782], [-8.538, 3.32, -12.821], [-1.168, 3.3, -12.787], [-11.163, 2.152, -12.71], [-3.232, 5.038, -12.543], [-11.165, 2.705, -10.681], [-8.004, 2.79, -10.722], [-6.361, 5.505, -10.681], [-4.775, 2.757, -10.707], [-9.552, 0.039, -10.691], [-0.033, 0.032, -10.668], [-1.572, 2.788, -10.642], [-3.199, 5.482, -10.556], [-11.157, 4.632, -10.177], [-6.392, 1.845, -10.174], [-7.969, 4.613, -10.107], [-3.184, 1.885, -10.083], [-9.52, 1.846, -10.019], [-0.038, 1.836, -9.998], [-4.853, 4.557, -9.977], [-1.539, 4.583, -9.966], [-11.161, 4.601, -8.164], [-6.385, 1.845, -8.15], [-3.187, 1.84, -8.105], [-7.973, 4.608, -8.113], [-9.564, 1.848, -8.077], [-12.752, 1.845, -8.056], [-4.791, 4.596, -8.048], [-1.588, 4.606, -8.034], [-9.569, 5.515, -7.489], [-7.958, 2.771, -7.48], [-6.396, 0.017, -7.475], [-4.797, 2.741, -7.469], [-11.153, 2.778, -7.468], [-12.73, 5.519, -7.453], [-3.194, 0.006, -7.45], [-1.602, 2.754, -7.439], [-9.569, -0.001, -5.52], [-11.157, 2.768, -5.508], [-6.383, 0.005, -5.51], [-7.968, 2.764, -5.513], [-3.191, 0.001, -5.496], [-4.786, 2.755, -5.508], [0.009, -0.002, -5.498], [-1.598, 2.758, -5.489], [-11.153, 4.604, -4.87], [0.005, 1.843, -4.874], [-7.974, 4.604, -4.881], [-9.562, 1.841, -4.884], [-4.79, 4.601, -4.881], [-6.381, 1.841, -4.874], [-1.593, 4.604, -4.874], [-3.194, 1.841, -4.868], [-11.16, 4.602, -2.917], [0.0, 1.841, -2.917], [-7.971, 4.602, -2.917], [-9.565, 1.841, -2.917], [-4.783, 4.602, -2.917], [-6.377, 1.841, -2.917], [-1.594, 4.602, -2.917], [-3.188, 1.841, -2.917], [-9.565, 0.0, -2.277], [-11.16, 2.761, -2.277], [-6.377, 0.0, -2.277], [-7.971, 2.761, -2.277], [-3.188, 0.0, -2.277], [-4.783, 2.761, -2.277], [0.0, 0.0, -2.277], [-1.594, 2.761, -2.277], [-9.565, 0.0, -0.32], [-11.16, 2.761, -0.32], [-6.377, 0.0, -0.32], [-7.971, 2.761, -0.32], [-3.188, 0.0, -0.32], [-4.783, 2.761, -0.32], [0.0, 0.0, -0.32], [-1.594, 2.761, -0.32], [-11.16, 4.602, 0.32], [0.0, 1.841, 0.32], [-7.971, 4.602, 0.32], [-9.565, 1.841, 0.32], [-4.783, 4.602, 0.32], [-6.377, 1.841, 0.32], [-1.594, 4.602, 0.32], [-3.188, 1.841, 0.32], [-11.16, 4.602, 2.277], [0.0, 1.841, 2.277], [-7.971, 4.602, 2.277], [-9.565, 1.841, 2.277], [-4.783, 4.602, 2.277], [-6.377, 1.841, 2.277], [-1.594, 4.602, 2.277], [-3.188, 1.841, 2.277], [-9.565, 0.0, 2.917], [-11.16, 2.761, 2.917], [-6.377, 0.0, 2.917], [-7.971, 2.761, 2.917], [-3.188, 0.0, 2.917], [-4.783, 2.761, 2.917], [0.0, 0.0, 2.917], [-1.594, 2.761, 2.917], [-9.564, -0.001, 4.875], [-11.16, 2.759, 4.875], [-6.372, -0.0, 4.88], [-7.968, 2.76, 4.881], [-3.194, -0.0, 4.88], [-4.783, 2.761, 4.88], [-0.002, -0.001, 4.875], [-1.598, 2.759, 4.881], [-11.16, 4.601, 5.498], [-0.001, 1.84, 5.502], [-7.967, 4.605, 5.503], [-9.565, 1.84, 5.502], [-4.783, 4.598, 5.52], [-6.371, 1.839, 5.515], [-1.599, 4.605, 5.503], [-3.195, 1.839, 5.515], [-7.968, 4.61, 7.462], [-1.598, 4.609, 7.462], [-11.16, 4.599, 7.455], [-4.784, 4.594, 7.488], [-3.198, 1.838, 7.482], [-6.369, 1.837, 7.482], [-9.568, 1.839, 7.466], [-12.753, 1.838, 7.466], [-1.598, 2.768, 8.074], [-7.968, 2.769, 8.073], [-11.161, 2.767, 8.083], [-12.751, 5.513, 8.093], [-9.569, 5.513, 8.091], [-6.376, 5.516, 8.121], [-3.19, 5.516, 8.118], [-4.784, 2.759, 8.141], [-7.989, 2.773, 10.026], [-1.578, 2.77, 10.026], [-6.372, 5.5, 10.091], [-3.192, 5.5, 10.086], [-12.739, 5.519, 10.053], [-9.58, 5.52, 10.052], [-4.785, 2.74, 10.13], [-11.16, 2.772, 10.06], [0.008, 1.842, 10.64], [-9.573, 1.844, 10.629], [-6.421, 1.835, 10.714], [-3.149, 1.831, 10.707], [-1.57, 4.594, 10.784], [-7.996, 4.594, 10.787], [-4.78, 4.586, 10.85], [-11.16, 4.597, 10.8], [-7.122, 0.429, 12.877], [-2.478, 3.162, 12.916], [-2.453, 0.416, 12.89], [-7.098, 3.169, 12.937], [-9.696, 4.485, 12.957], [-12.635, 4.48, 12.957], [-4.787, 4.596, 13.406], [-9.32, 1.765, 13.441], [-0.254, 1.759, 13.43], [-4.783, 1.824, 13.669], [-2.641, 4.575, 15.212], [-6.911, 4.611, 15.213], [-11.17, 4.56, 15.167], [-9.05, 3.197, 16.099], [-0.517, 3.178, 16.099], [-4.775, 3.186, 16.198], [-9.112, 0.476, 16.09], [-0.476, 0.457, 16.133], [-4.761, 0.45, 16.187], [-6.947, 1.814, 17.218], [-11.159, 1.872, 17.253], [-2.615, 1.782, 17.262], [-9.038, 4.598, 18.491], [-0.513, 4.6, 18.519], [-4.758, 4.583, 18.556], [-11.147, 3.222, 19.687], [-2.578, 3.168, 19.595], [-6.951, 3.233, 19.622], [-11.138, 0.447, 19.622], [-2.659, 0.406, 19.752], [-6.908, 0.464, 19.611], [-9.021, 1.825, 20.731], [-0.485, 1.778, 20.768], [-4.794, 1.9, 20.694], [-11.175, 4.634, 22.061], [-2.532, 4.379, 22.041], [-6.84, 4.692, 22.004], [-0.372, 3.151, 23.132], [-4.915, 3.107, 23.134], [-8.874, 3.228, 23.047], [-0.605, 0.423, 23.073], [-4.497, 0.386, 22.918], [-9.089, 0.445, 23.139]]}}], "notes_on_the_results": {"notes": ["the search could add or remove atoms at the chemical potentials given, as if from a reservoir, and the interface energy includes what that gained; had the two crystals been their only source, with pure elements left over, the same cells would give 1.80 J/m², or less if those elements reacted in turn"]}, "run_times": ["structure search with the learned potential PET-MAD, 2 runs (166 to 201 atoms): 675 to 829 s each on 16 vCPUs (AMD EPYC).", "r²SCAN relaxation in our DFT code, 2 runs (166 to 201 atoms): 466 to 555 s each on 16 vCPUs (Intel Xeon).", "r²SCAN single point in our DFT code (166 atoms): 1,643 s on 16 vCPUs (Intel Xeon).", "r²SCAN single point in our DFT code (201 atoms): 629 s on 16 vCPUs (Intel Xeon)."]}